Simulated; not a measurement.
{"material": "amorphous Be₀.₆Ga₀.₄O₁.₂ on 4H-SiC", "family": "amorphous insulators on GaN and silicon carbide", "design": {"channel": "4H-SiC", "host": "Be", "guest": "Ga", "share": 0.4, "nitrogen": 0}, "what": "one cell of amorphous Be₀.₆Ga₀.₄O₁.₂", "formula": "Be36Ga24O72", "method": "Quenched from the melt with the learned potential PET-MAD, which also gave the vibrations, and relaxed with its cell in r²SCAN (our DFT code). The gap with vibrations is from one snapshot, so its difference from the gap at rest is noisy. A gap is at Γ. It passes over one filled level for every 20 anions, and up to as many empty ones that are spread over fewer than ten atoms. The optical permittivity is from r²SCAN in VASP.", "check_against_measurements": {"summary": "Barriers for holes were compared with 18 photoemission values from three groups, mostly of simple oxides on GaN. A change of insulator within one group's values was 0.63 eV off, against 1.03 eV for predicting no change, but among the metal oxides alone it was hardly better than predicting no change. Barriers for electrons failed the same check (1.6 eV off, no better than no change), and oxynitrides, the interface's own dipole and the other properties are unchecked.", "properties": {"barrier for holes": {"bar": "missed, with an error in a change of 0.63 eV, where 0.5 was allowed and predicting no change gives 1.03", "least_change_taken_as_resolved": "0.65 eV"}}, "failed": {"barrier for electrons": "an error in a change of 1.63 eV, against a bar of 0.50 and 1.60 for predicting no change"}}, "known_limit": "Against 12 measured cases on GaN and SiC, ten of this method's conduction edges were within about 0.8 eV, as often high as low. MgO's was about 3 eV too low, and that of an oxide of Al and Ti 1.5 eV too high. So a change in the barrier for electrons between insulators was no better than predicting none.", "caveats": ["By our own rule, a cell is partly crystallised if its cations' strongest Bragg peak is over half a perfect crystal's. Glassy ones have 0.15 to 0.4 of it, and some lie between.", "The hybrid's gaps of these glasses can miss those of real films by about 2 eV either way. Silica's is 9.9 eV against a measured 8.9 (Afanas'ev and Stesmans, 2000), and MgO's barriers on GaN are 2.3 eV for holes and 0.1 for electrons, against a measured 1.2 and 2.8 (Supardan and colleagues, 2019)."], "quench_ps": 14.7, "partly_crystallised": false, "density_g_cm3": 3.615, "optical_permittivity_zz": 2.874, "gap_ev": {"r2scan": 3.78, "hse06": 4.964, "dielectric_dependent_pbe0": 6.712, "dielectric_dependent_pbe0_with_vibrations": 6.23}, "cations": {"Be": {"anions_around": 3.5, "median_bond_angstrom": 1.596}, "Ga": {"anions_around": 4.208, "median_bond_angstrom": 1.851}}, "largest_force_left_ev_angstrom": 0.04, "structure_from_learned_potential": {"lattice_angstrom": [[11.309, 0.0, 0.0], [0.0, 11.309, 0.0], [0.0, 0.0, 11.309]], "sites_fractional": [["Ga", 0.6704, 0.7181, 0.3078], ["O", 0.888, 0.6748, 0.1839], ["Be", 0.5882, 0.8805, 0.8391], ["Ga", 0.1244, 0.2101, 0.7759], ["O", 0.1605, 0.6832, 0.271], ["O", 0.3191, 0.6626, 0.9481], ["Be", 0.4159, 0.5709, 0.6846], ["O", 0.1082, 0.6716, 0.5685], ["O", 0.8331, 0.0373, 0.0162], ["O", 0.1874, 0.2665, 0.9135], ["Ga", 0.3494, 0.4395, 0.4581], ["Ga", 0.6879, 0.1942, 0.3245], ["Be", 0.3826, 0.7998, 0.7296], ["O", 0.4234, 0.9175, 0.3397], ["O", 0.029, 0.9036, 0.1784], ["O", 0.604, 0.3272, 0.3428], ["Be", 0.37, 0.4465, 0.1171], ["Be", 0.7118, 0.3049, 0.9437], ["O", 0.7634, 0.1315, 0.1989], ["O", 0.6802, 0.8139, 0.7458], ["Ga", 0.3989, 0.9945, 0.0699], ["Ga", 0.0675, 0.3988, 0.3382], ["Be", 0.2948, 0.9772, 0.31], ["O", 0.3058, 0.5054, 0.6012], ["Ga", 0.1198, 0.9989, 0.0821], ["Be", 0.0549, 0.5051, 0.7529], ["Be", 0.1047, 0.3478, 0.5861], ["O", 0.8675, 0.981, 0.7589], ["O", 0.5382, 0.616, 0.6419], ["O", 0.6279, 0.8487, 0.2198], ["Be", 0.8868, 0.3118, 0.8043], ["Be", 0.2297, 0.6286, 0.0429], ["O", 0.6451, 0.6855, 0.0513], ["O", 0.4776, 0.8369, 0.6199], ["Be", 0.9148, 0.5366, 0.8644], ["O", 0.488, 0.7748, 0.828], ["O", 0.6565, 0.9081, 0.9693], ["O", 0.2669, 0.5342, 0.1325], ["O", 0.0497, 0.1506, 0.0874], ["Be", 0.105, 0.2776, 0.1178], ["O", 0.0714, 0.3939, 0.0515], ["O", 0.8515, 0.5445, 0.9832], ["O", 0.4831, 0.4761, 0.1884], ["O", 0.6395, 0.3133, 0.5828], ["O", 0.7967, 0.2084, 0.4472], ["Ga", 0.6092, 0.5316, 0.1011], ["Be", 0.2921, 0.5911, 0.8339], ["Be", 0.5551, 0.6013, 0.5084], ["O", 0.0459, 0.4619, 0.6228], ["O", 0.0066, 0.5403, 0.4016], ["Ga", 0.4331, 0.809, 0.4619], ["Be", 0.5682, 0.4578, 0.3054], ["Be", 0.1652, 0.1794, 0.3297], ["O", 0.4769, 0.0572, 0.5691], ["Be", 0.5519, 0.3487, 0.4791], ["Be", 0.5985, 0.0352, 0.5096], ["Ga", 0.6719, 0.0584, 0.0719], ["O", 0.3138, 0.6781, 0.7182], ["O", 0.3934, 0.4865, 0.7962], ["Ga", 0.0455, 0.7632, 0.9031], ["O", 0.8886, 0.7944, 0.9484], ["Ga", 0.4151, 0.1403, 0.445], ["O", 0.4186, 0.2951, 0.4856], ["O", 0.7495, 0.3183, 0.8041], ["O", 0.0722, 0.2878, 0.4682], ["Be", 0.7532, 0.3322, 0.5058], ["Be", 0.5426, 0.962, 0.2744], ["O", 0.2304, 0.4755, 0.3594], ["O", 0.1809, 0.4951, 0.8224], ["O", 0.9775, 0.4153, 0.8417], ["Be", 0.643, 0.3068, 0.7168], ["Be", 0.4173, 0.7554, 0.9435], ["O", 0.3281, 0.9269, 0.7406], ["Be", 0.0003, 0.1673, 0.4662], ["Be", 0.1123, 0.3958, 0.9183], ["O", 0.5426, 0.0025, 0.7838], ["O", 0.2041, 0.3083, 0.6732], ["O", 0.9425, 0.0876, 0.5615], ["O", 0.9601, 0.208, 0.7643], ["O", 0.5194, 0.2795, 0.7862], ["O", 0.7242, 0.9951, 0.5449], ["Ga", 0.7887, 0.8845, 0.6513], ["Ga", 0.813, 0.93, 0.9011], ["O", 0.1492, 0.2867, 0.2442], ["Ga", 0.0471, 0.9511, 0.3372], ["O", 0.5093, 0.4901, 0.4388], ["Be", 0.5648, 0.743, 0.7001], ["Be", 0.0435, 0.555, 0.5289], ["O", 0.1291, 0.9209, 0.9426], ["Ga", 0.8879, 0.1655, 0.0932], ["Ga", 0.9167, 0.4319, 0.0838], ["Ga", 0.4839, 0.397, 0.8954], ["O", 0.7978, 0.6888, 0.4006], ["Be", 0.4512, 0.9721, 0.6777], ["O", 0.1018, 0.6844, 0.0341], ["O", 0.3772, 0.352, 0.0137], ["Be", 0.962, 0.0795, 0.7014], ["Be", 0.8929, 0.758, 0.4639], ["O", 0.5301, 0.0407, 0.1553], ["Be", 0.2279, 0.5658, 0.2566], ["Ga", 0.1783, 0.9387, 0.7844], ["Be", 0.5899, 0.8193, 0.0799], ["O", 0.2862, 0.1158, 0.3563], ["O", 0.8975, 0.7767, 0.5989], ["O", 0.3775, 0.1171, 0.9553], ["O", 0.8324, 0.3024, 0.0256], ["Be", 0.2659, 0.4268, 0.7201], ["Ga", 0.8427, 0.5303, 0.3517], ["O", 0.2646, 0.9967, 0.1597], ["Be", 0.8154, 0.0961, 0.5219], ["O", 0.6226, 0.428, 0.9759], ["O", 0.0423, 0.1082, 0.3483], ["O", 0.785, 0.4536, 0.4763], ["O", 0.5787, 0.0775, 0.3769], ["O", 0.3063, 0.7097, 0.481], ["Ga", 0.0356, 0.7367, 0.1816], ["O", 0.1974, 0.9082, 0.3818], ["O", 0.1088, 0.0625, 0.7173], ["O", 0.98, 0.6261, 0.7848], ["Be", 0.2522, 0.6463, 0.5961], ["O", 0.5595, 0.712, 0.4263], ["O", 0.6798, 0.5505, 0.2548], ["Be", 0.0112, 0.7275, 0.6718], ["Ga", 0.8096, 0.6899, 0.045], ["Ga", 0.5196, 0.1366, 0.8648], ["O", 0.0869, 0.8094, 0.7541], ["O", 0.4501, 0.8397, 0.0461], ["Be", 0.3109, 0.2411, 0.9664], ["Ga", 0.1572, 0.753, 0.4209], ["O", 0.9168, 0.414, 0.2445], ["O", 0.6353, 0.182, 0.9704], ["O", 0.9944, 0.8099, 0.3922]]}, "structure_after_r2scan": {"lattice_angstrom": [[11.221, 0.077, -0.053], [0.077, 11.391, 0.107], [-0.053, 0.107, 11.322]], "sites_fractional": [["Ga", 0.6716, 0.716, 0.3066], ["O", 0.881, 0.6856, 0.184], ["Be", 0.589, 0.8782, 0.8389], ["Ga", 0.1271, 0.21, 0.7742], ["O", 0.1587, 0.684, 0.2713], ["O", 0.3159, 0.6643, 0.9475], ["Be", 0.4196, 0.5702, 0.6868], ["O", 0.1084, 0.672, 0.569], ["O", 0.8364, 0.0345, 0.0224], ["O", 0.1887, 0.2669, 0.9112], ["Ga", 0.3498, 0.44, 0.4603], ["Ga", 0.6866, 0.1935, 0.3241], ["Be", 0.3834, 0.7978, 0.7276], ["O", 0.4244, 0.9166, 0.3393], ["O", 0.0278, 0.9071, 0.1791], ["O", 0.6054, 0.3281, 0.3429], ["Be", 0.3694, 0.4457, 0.1177], ["Be", 0.714, 0.3049, 0.9444], ["O", 0.762, 0.1328, 0.1991], ["O", 0.6815, 0.8123, 0.7467], ["Ga", 0.3983, 0.9942, 0.0671], ["Ga", 0.0677, 0.3993, 0.3407], ["Be", 0.2947, 0.9765, 0.3094], ["O", 0.3087, 0.5054, 0.6027], ["Ga", 0.1198, 0.9984, 0.0811], ["Be", 0.0545, 0.5068, 0.7536], ["Be", 0.0987, 0.3479, 0.5882], ["O", 0.8654, 0.9862, 0.7606], ["O", 0.5416, 0.6147, 0.6423], ["O", 0.6264, 0.8467, 0.2182], ["Be", 0.8874, 0.3158, 0.8007], ["Be", 0.2275, 0.63, 0.0439], ["O", 0.6424, 0.6849, 0.0504], ["O", 0.4787, 0.8352, 0.6188], ["Be", 0.9141, 0.5387, 0.8645], ["O", 0.489, 0.7727, 0.8284], ["O", 0.6573, 0.9079, 0.9692], ["O", 0.2661, 0.5348, 0.1338], ["O", 0.052, 0.1514, 0.0889], ["Be", 0.1053, 0.2771, 0.1203], ["O", 0.0735, 0.3922, 0.0505], ["O", 0.8527, 0.547, 0.9839], ["O", 0.4842, 0.4756, 0.1873], ["O", 0.6407, 0.3082, 0.5822], ["O", 0.7995, 0.2061, 0.4452], ["Ga", 0.611, 0.5308, 0.1011], ["Be", 0.2937, 0.5904, 0.8347], ["Be", 0.5571, 0.5989, 0.5086], ["O", 0.0458, 0.4643, 0.6245], ["O", 0.0078, 0.5412, 0.4033], ["Ga", 0.4339, 0.8067, 0.4614], ["Be", 0.5683, 0.4585, 0.3058], ["Be", 0.1628, 0.1757, 0.3271], ["O", 0.4744, 0.0559, 0.5678], ["Be", 0.5524, 0.3459, 0.4774], ["Be", 0.5968, 0.0353, 0.5096], ["Ga", 0.6725, 0.058, 0.0739], ["O", 0.3156, 0.6771, 0.7171], ["O", 0.3975, 0.4891, 0.8003], ["Ga", 0.0448, 0.7634, 0.9032], ["O", 0.8867, 0.7948, 0.9442], ["Ga", 0.4142, 0.1409, 0.4416], ["O", 0.4184, 0.2939, 0.4819], ["O", 0.7494, 0.3208, 0.8048], ["O", 0.0628, 0.2896, 0.472], ["Be", 0.7547, 0.3282, 0.5047], ["Be", 0.5416, 0.9573, 0.2711], ["O", 0.23, 0.4746, 0.359], ["O", 0.1824, 0.4944, 0.8216], ["O", 0.9764, 0.4172, 0.8418], ["Be", 0.6429, 0.3068, 0.7169], ["Be", 0.4159, 0.7552, 0.9428], ["O", 0.3275, 0.924, 0.7379], ["Be", 0.9924, 0.1702, 0.4644], ["Be", 0.1134, 0.3936, 0.9177], ["O", 0.5423, 0.001, 0.7827], ["O", 0.2051, 0.3098, 0.6719], ["O", 0.9431, 0.0846, 0.5616], ["O", 0.9613, 0.2142, 0.7563], ["O", 0.5188, 0.2804, 0.786], ["O", 0.7236, 0.9948, 0.5451], ["Ga", 0.7902, 0.8861, 0.6551], ["Ga", 0.8136, 0.9347, 0.904], ["O", 0.1473, 0.2866, 0.2472], ["Ga", 0.0444, 0.9536, 0.3378], ["O", 0.5104, 0.4889, 0.4401], ["Be", 0.5678, 0.741, 0.6994], ["Be", 0.0446, 0.557, 0.5297], ["O", 0.129, 0.9203, 0.9433], ["Ga", 0.8885, 0.164, 0.0951], ["Ga", 0.9178, 0.4306, 0.0828], ["Ga", 0.486, 0.394, 0.8985], ["O", 0.7986, 0.6865, 0.404], ["Be", 0.4505, 0.9705, 0.6761], ["O", 0.0989, 0.6859, 0.0372], ["O", 0.377, 0.351, 0.016], ["Be", 0.9619, 0.0828, 0.7011], ["Be", 0.891, 0.7601, 0.4652], ["O", 0.5296, 0.039, 0.1543], ["Be", 0.2267, 0.5669, 0.2572], ["Ga", 0.1783, 0.9369, 0.7855], ["Be", 0.5891, 0.8187, 0.0782], ["O", 0.2842, 0.1132, 0.3546], ["O", 0.898, 0.7794, 0.5996], ["O", 0.3797, 0.1187, 0.9532], ["O", 0.834, 0.3022, 0.0273], ["Be", 0.2642, 0.4272, 0.7189], ["Ga", 0.8436, 0.53, 0.3551], ["O", 0.2657, 0.9965, 0.1594], ["Be", 0.8153, 0.0931, 0.5217], ["O", 0.6249, 0.4261, 0.9787], ["O", 0.0386, 0.11, 0.3487], ["O", 0.788, 0.4487, 0.4776], ["O", 0.5768, 0.0798, 0.3768], ["O", 0.3072, 0.7081, 0.4799], ["Ga", 0.0313, 0.741, 0.1825], ["O", 0.1968, 0.9079, 0.3808], ["O", 0.1085, 0.0634, 0.7212], ["O", 0.9807, 0.6273, 0.7856], ["Be", 0.2541, 0.6458, 0.5954], ["O", 0.5598, 0.7089, 0.4251], ["O", 0.6798, 0.5502, 0.2565], ["Be", 0.0126, 0.7283, 0.6724], ["Ga", 0.8079, 0.6915, 0.0417], ["Ga", 0.5219, 0.1349, 0.8617], ["O", 0.0874, 0.8096, 0.7547], ["O", 0.4487, 0.8406, 0.0427], ["Be", 0.3127, 0.2416, 0.9666], ["Ga", 0.1562, 0.7535, 0.4197], ["O", 0.9189, 0.4207, 0.2439], ["O", 0.6389, 0.1797, 0.9672], ["O", 0.9916, 0.8125, 0.3921]]}, "run_times": ["r²SCAN and HSE06 on the channel's crystal in our DFT code (8 atoms): 8 s on 16 vCPUs (Intel Xeon).", "melt, quench and vibrations of the glass with PET-MAD, 6 runs (132 atoms): 1,342 to 3,944 s each on 4 vCPUs (AMD EPYC, Intel Xeon).", "r²SCAN relaxation of the glass in our DFT code, 6 runs (132 atoms): 163 to 310 s each on 16 vCPUs (AMD EPYC, Intel Xeon).", "levels of the glass in our DFT code, once with HSE06 and twice with dielectric-dependent PBE0, 6 runs (132 atoms): 235 to 368 s each on 16 vCPUs (AMD EPYC).", "melt and quench of the insulator on the channel with PET-MAD, 10 runs (312 atoms): 1,111 to 2,030 s each on 16 vCPUs (AMD EPYC, Intel Xeon).", "r²SCAN relaxation of the stack in our DFT code, 10 runs (408 atoms): 154 to 511 s each on 16 vCPUs (AMD EPYC, Intel Xeon)."]}